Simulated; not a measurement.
{"formula": "CoPO4", "space_group": "I-4", "property": "magnetic ground state among collinear orders", "method": {"name": "r²SCAN+U (U = 2.3 eV on Co)", "program": "dft", "known_error": "On oxides and halides with a U in our tests, it told rightly whether a magnet has a net moment or is an antiferromagnet in 158 of 184, missed measured ordered moments by 0.3 μB on average, and gave an order to 10 of 11 that really have none. Its competing phases and elements may have used any of our builds. Put on one zero, their energies agreed within 0.13 meV per atom in nine of ten, but about one magnetic run in fifty ended in another state."}, "notes": ["The moments are spins alone, and a site's is that within a sphere whose radius is about 0.4 of its atom's shortest bond.", "In our tests on oxides, the gap in r²SCAN with a U missed measured ones by 0.5 eV on average, and was about as often too wide as too narrow."], "caution": "Some of these results are doubtful; see the notes after them.", "structure": {"cell": {"a": 4.818, "c": 7.911}, "sites": [["Co", "2a", 0, 0, 0], ["P", "2c", 0, 0.5, 0.25], ["O", "8g", 0.1359, 0.2743, 0.1404]], "relaxed_in": "r²SCAN+U (U = 2.3 eV on Co)", "starting_structure": "a calculated one from the Open Quantum Materials Database"}, "values": {"magnetic_order": "antiferromagnetic", "kind_of_order_is_decided_in_this_method": true, "net_moment_μB_per_formula_unit": 0.0, "site_moments_μB": {"Co": [2.91, -2.91], "O": [0.12, -0.12]}, "list_of_orders": [{"order": "the ground state's order (spins opposed in none of the Co–Co pairs at 4.82 Å and all at 5.22 Å)", "energy_meV_per_magnetic_atom": -23}, {"order": "spins opposed in all of the Co–Co pairs at 4.82 Å and half at 5.22 Å", "energy_meV_per_magnetic_atom": -14.0}, {"order": "spins opposed in half of the Co–Co pairs at 4.82 Å and half at 5.22 Å", "energy_meV_per_magnetic_atom": -12.7}, {"order": "parallel spins", "energy_meV_per_magnetic_atom": 0}]}, "ground_state": {"method": "r²SCAN+U", "program": "dft", "energy_above_hull_meV_per_atom": 63}, "notes_on_the_results": {"notes": ["By their coarse meshes of k-points, the list's energies can be several meV off.", "Another structure of this formula, one from the Materials Project in space group Cmcm, lies 48 meV per atom below the crystal.", "Another structure of this formula, one from the Materials Project in space group Pnma, lies 41 meV per atom below the crystal.", "Spins are parallel out to 4.82 Å, and opposed in all of the Co–Co pairs at 5.22 Å and in none at 6.81 Å. The spins form alternating (001) layers, 4.0 Å apart.", "This is the lowest state found from nine collinear starts. The list's distances and energies, per Co, are from rougher runs with fewer k-points, on the structure relaxed from parallel spins. With the full k-points, and relaxed only where that promised a gain, this state lies 23 meV per Co below parallel spins. Relaxing this order promised next to no gain, so its structure is the one to which the parallel start relaxed. The list leaves out the state without moments, which lies at +3002.", "The electrons with a U may settle in several states, and this is the lowest that a search found in this cell."]}}